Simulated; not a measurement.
{"formula": "ScAlCO", "space_group": "R-3m", "property": "Seebeck coefficient against doping and temperature", "of": {"carriers": "holes"}, "method": {"name": "Boltzmann equation at a constant relaxation time, on HSE06's bands with spin–orbit coupling, as our own script fitted them to its levels and r²SCAN's", "program": "The DFT code and BoltzTraP2 26.3.1", "known_error": "In our tests on 16 doped crystals with gaps under 1 eV in r²SCAN, it missed 66 measured coefficients by 20 μV/K in the median, and nine in ten by under 70. Our checks add no k-points between the lines that a note describes, so a value can occasionally be off by several times what they show, above all where many bands cross near an edge, as in a supercell."}, "notes": ["Each mass is that of one parabolic band with as many holes and the same conductivity or Seebeck coefficient. Those are of the holes alone, and count the undoped crystal's own among them.", "While one sign of carrier conducts, the coefficient depends on how the relaxation time changes with energy, and not on its length. The second set of values has scattering in proportion to the density of states, which in doped crystals missed measurements by more, nearly always falling short, and sometimes had the wrong sign.", "The highest power factor is sought among the dopings of 10¹⁷ to 10²¹ per cm³ that give the coefficient the carriers' own sign, and leave the Fermi level within 0.5 eV of the gap.", "Doping only moves the Fermi level in the static crystal's bands, which is crude at 10²¹ per cm³. Phonon drag and polarons are left out, and whether the crystal can be so doped or so heated isn't calculated.", "The remaining notes are on the crystal's structure and ground state.", "A real form can lie above another if it is made at high pressure or temperature. DFT can also misrank two forms, as r²SCAN puts rutile above anatase, and hcp Co above bcc."], "caution": "Some of these results are doubtful; see the notes after them.", "values": {"net_doping_per_cm3": [1e+18, 1e+19, 1e+20, 1e+21], "seebeck_coefficient_microvolt_per_K": {"300 K": [546, 349, 156, 22], "600 K": [609, 411, 213, 45], "900 K": [616, 445, 247, 66]}, "seebeck_coefficient_with_scattering_by_density_of_states_microvolt_per_K": {"300 K": [525, 329, 150, 17], "600 K": [599, 401, 205, 35], "900 K": [616, 434, 237, 51]}, "seebeck_coefficient_by_axis_microvolt_per_K": {"a": {"300 K": [547, 349, 156, 22], "600 K": [609, 411, 213, 45], "900 K": [616, 445, 247, 66]}, "c": {"300 K": [null, null, null, null], "600 K": [null, null, null, null], "900 K": [null, null, null, null]}}, "conductivity_over_relaxation_time_1e18_per_ohm_m_s": {"300 K": [0.049, 0.49, 4.9, 43], "600 K": [0.048, 0.48, 4.8, 42], "900 K": [0.048, 0.47, 4.7, 41]}, "conductivity_over_relaxation_time_by_axis_1e18_per_ohm_m_s": {"a": {"300 K": [0.073, 0.73, 7.3, 64], "600 K": [0.072, 0.72, 7.2, 63], "900 K": [0.073, 0.7, 7.0, 62]}, "c": {"300 K": [null, null, null, null], "600 K": [null, null, null, null], "900 K": [null, null, null, null]}}, "undoped_seebeck_coefficient_microvolt_per_K": {"600 K": -102, "900 K": -75}, "undoped_seebeck_coefficient_with_scattering_by_density_of_states_microvolt_per_K": {"600 K": 136, "900 K": 140}, "undoped_seebeck_coefficient_by_axis_microvolt_per_K": {"a": {"600 K": -75, "900 K": -60}, "c": {"600 K": -1088, "900 K": -782}}, "undoped_conductivity_over_relaxation_time_1e18_per_ohm_m_s": {"600 K": 0.00016, "900 K": 0.012}, "undoped_conductivity_over_relaxation_time_by_axis_1e18_per_ohm_m_s": {"a": {"600 K": 0.00023, "900 K": 0.018}, "c": {"600 K": 1.3e-05, "900 K": 0.00074}}, "undoped_carriers_of_each_sign_per_cm3": {"600 K": 1500000000000000.0, "900 K": 1.2e+17}, "fermi_level_below_the_valence_band_top_eV": {"300 K": [-0.1, -0.04, 0.04, 0.31], "600 K": [-0.25, -0.13, 0.01, 0.31], "900 K": [-0.41, -0.23, -0.04, 0.31]}, "conductivity_mass_in_electron_masses": {"300 K": [0.58, 0.58, 0.58, 0.66], "600 K": [0.58, 0.58, 0.59, 0.67], "900 K": [0.6, 0.6, 0.6, 0.68]}, "seebeck_mass_in_electron_masses": {"300 K": [1.5, 1.5, 1.4, 0.75], "600 K": [1.2, 1.2, 1.2, 0.76], "900 K": [1.1, 1.1, 1.0, 0.75]}, "highest_power_factor_over_relaxation_time_1e10_W_per_m_K2_s": {"300 K": 12, "600 K": 23, "900 K": 33}, "doping_at_that_power_factor_per_cm3": {"300 K": 9e+19, "600 K": 2e+20, "900 K": 2e+20}, "seebeck_coefficient_at_that_power_factor_microvolt_per_K": {"300 K": 162, "600 K": 170, "900 K": 172}, "gap_of_these_bands_eV": 1.18}, "structure": {"cell": {"a": 3.27, "c": 30.08}, "sites": [["Sc", "3a", 0, 0, 0], ["Sc", "3b", 0, 0, 0.5], ["Al", "6c", 0, 0, 0.2391], ["C", "6c", 0, 0, 0.1181], ["O", "6c", 0, 0, 0.3002]], "relaxed_in": "r²SCAN", "starting_structure": "a measured one from the Crystallography Open Database"}, "ground_state": {"method": "r²SCAN", "program": "dft", "energy_above_hull_meV_per_atom": 15, "magnetic_order": "none"}, "notes_on_the_results": {"notes": ["The bands are r²SCAN's, corrected by a fit to HSE06's own levels at 56 k-points. Near the edges the fit misses a point that is left out of it by about 3 meV, on average.", "The bands have a gap of 1.18 eV, against a gap of 0.62 eV in r²SCAN with spin–orbit coupling.", "Within 0.3 eV of their top, the valence bands have maxima at Γ (one valley, shared by 2 bands).", "The sums count the calculated bands' states within 1.2 eV of the band edges, with BoltzTraP2's limit on the Fermi function's argument (fd._FD_XMAX) set to 60. For the second set, our script finds the mean squared velocity at each energy in bins of 0.005 meV, on up to eight randomly shifted k-meshes.", "BoltzTraP2 interpolated the bands from 439 k-points that symmetry leaves distinct, and misses further points near the edges by about 1 meV. The crystal's lattice planes lie up to 10.0 Å apart, so each k-point near a band edge was put on a line of 12 across the zone, at right angles to those planes. As a check, the sums were repeated with lines of half as many, and with a Fourier series that is smoother from one line to the next, each time with other random shifts. That changes the given tables of Seebeck coefficients and conductivities by 4% or less, with a coefficient's size taken as at least 86 μV/K and at most 500. The values along an axis are null wherever it conducts under 2% as well as the best, since the fit's errors of a few meV can exceed the bands' own dispersion along it.", "The undoped crystal's own electrons and holes change the coefficient by 10 μV/K or more up to 10¹⁸ per cm³ at 900 K, and the second set's often at heavier doping and lower temperature too. Those values hang on the gap, and on giving electrons and holes the same relaxation time.", "The undoped values hang on the gap, and the coefficient above all on the assumption that electrons and holes have the same relaxation time. At 600 and 900 K the two sets disagree even in its sign, so the bands alone don't settle it. At 600 K they hold only for a perfect crystal, since a real one's defects can outnumber so few carriers. At 300 K so few carriers cross the gap that they aren't given.", "The values without an axis are for grains of all orientations side by side. It can conduct under 5% as well along c as it does at best, so the coefficient there is of little use, and a few carriers of the other sign can set it.", "The remaining notes are on the crystal's structure and ground state.", "The crystal lies 15 meV per atom above another structure of this formula, one from the Materials Project in space group P6_3mc.", "At its size, the gap in r²SCAN is typically 20 to 40% too narrow, by our tests, and can be under half the real one."]}, "run_times": {"this_property": ["r²SCAN+SOC single point with band energies, 4 runs (8 atoms, 196 k-points): from 6 s (bands at 49 k-points) to 11 s (bands at 157 k-points) on 16 vCPUs (AMD EPYC), summing to 31 s.", "r²SCAN+SOC single point with band energies, 2 runs (8 atoms, 196 k-points): 12 s (bands at 14 k-points) and 12 s (bands at 7 k-points) on 4 vCPUs (AMD EPYC).", "Gaussian-process model of a hybrid's correction to the bands, 3 runs: 1 to 2 s each on 4 vCPUs (AMD EPYC), summing to 5 s.", "HSE06+SOC single point with band energies, 2 runs (8 atoms, 100 k-points, light settings): 54 s (bands at 23 k-points) and 54 s (bands at 19 k-points) on 16 vCPUs (AMD EPYC).", "r²SCAN+SOC single point with band energies (8 atoms, 196 k-points, bands at 136 k-points): 24 s on 16 vCPUs (Intel Xeon).", "BoltzTraP2, band interpolation and Boltzmann transport, 3 runs (8 atoms, 5 bands): from 13 s (355 irreducible k-points) to 15 s (439 irreducible k-points) on 4 vCPUs (AMD EPYC), summing to 42 s.", "BoltzTraP2, band interpolation and search for valleys (8 atoms, 5 bands, 309 irreducible k-points): 7 s on 4 vCPUs (AMD EPYC).", "Together these used 49 vCPU-minutes."]}}